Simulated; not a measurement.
{"series": "ZrI*, on the clean faces of conductors", "what_changes": "the face", "about": "These values are gathered from the members' own records, and the series may have further members that aren't given here. A pair of members is compared in the methods that have both. The methods disagree on it if two put it in opposite orders, each by more than any stated margin, and it's otherwise too close to tell if one is within that margin. Signs are counted likewise. A percentage is null where the mean size is within the margin. Agreement between methods doesn't show that they're right.", "quantities": [{"quantity": "the energy of Zr(solid) + HI(g) → ZrI* + 0.5 H2(g), in eV", "methods_and_checks": ["Plane-wave PAW DFT. rev-vdW-DF2 made the structures and vibrations, from starts that learned potentials proposed, and r²SCAN+rVV10, optB88-vdW and RPBE are single points on those structures. optB88-vdW is close kin to rev-vdW-DF2, so their agreement shows little, and RPBE has no dispersion, so it binds large fragments too weakly. A star marks what is adsorbed. Each fragment is alone in its cell on a clean face, where a film that grows is crowded and rough. Energies are electronic, with no zero-point energy unless they say so. Against 9 binding energies of H, O and small molecules on Ru, Rh and Ir, derived from measurements, the mean absolute error was 0.33 eV (29% of the mean size) in rev-vdW-DF2, 0.49 (43%) in r²SCAN+rVV10, 0.33 (29%) in optB88-vdW and 0.29 (25%) in RPBE. In rev-vdW-DF2, all of them were too strong. RPBE's error is mostly that of NH₃ and two alkanes, which it binds too weakly or not at all. In rev-vdW-DF2, 7 differences between them of over 0.2 eV (0.61 on average) were 25% off, and 100% had the right sign. So rev-vdW-DF2 missed our pass mark (0.2 eV and 25%, with differences under 50% off and 85% right in sign). Trends between faces are barely tested. No measured case had a halogen, a precursor or a large ligand, or was on Mo or a compound. In all 26 whole reactions that were checked against tabulated enthalpies (of metal halides, carbonyls and RuO₄), all four methods put the way from the gaseous precursor to the film too far uphill, by a mean 1.6 to 1.9 eV a molecule (47% to 57% of the mean size). Their spread doesn't show this error, and how it's shared among the steps is unknown."], "members": [{"member": "D0₂₃-ZrAl₃(110)", "rev-vdW-DF2": -2.05, "r²SCAN+rVV10": -2.28, "optB88-vdW": -2.13, "RPBE": -2.01}, {"member": "ZrSi₂(021)", "rev-vdW-DF2": -2.74, "r²SCAN+rVV10": -2.99, "optB88-vdW": -2.78, "RPBE": -2.5}], "agreement": {"margin": 0.05, "all methods but RPBE": {"on_each_member's_sign": {"agree": 2, "disagree": 0}, "on_each_pair's_order": {"agree": 1, "disagree": 0}}, "all methods": {"on_each_member's_sign": {"agree": 2, "disagree": 0}, "on_each_pair's_order": {"agree": 1, "disagree": 0}}, "r²SCAN+rVV10 against rev-vdW-DF2": {"on_each_member's_sign": {"agree": 2, "disagree": 0}, "on_each_pair's_order": {"agree": 1, "disagree": 0}, "mean_difference": -0.24, "mean_absolute_difference_as_percent_of_the_mean_size": 10.0, "mean_absolute_difference_in_changes_between_members_as_percent_of_their_mean_size": 2.9}, "optB88-vdW against rev-vdW-DF2": {"on_each_member's_sign": {"agree": 2, "disagree": 0}, "on_each_pair's_order": {"agree": 1, "disagree": 0}, "mean_difference": -0.06, "mean_absolute_difference_as_percent_of_the_mean_size": 2.5, "mean_absolute_difference_in_changes_between_members_as_percent_of_their_mean_size": 5.8}, "RPBE against rev-vdW-DF2": {"on_each_member's_sign": {"agree": 2, "disagree": 0}, "on_each_pair's_order": {"agree": 1, "disagree": 0}, "mean_difference": 0.14, "mean_absolute_difference_as_percent_of_the_mean_size": 5.8, "mean_absolute_difference_in_changes_between_members_as_percent_of_their_mean_size": 29.0}}}]}